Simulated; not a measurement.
{"material": "amorphous B₀.₉Ti₀.₁O₁.₅₅ on 4H-SiC", "family": "amorphous insulators on GaN and silicon carbide", "design": {"channel": "4H-SiC", "host": "B", "guest": "Ti", "share": 0.1, "nitrogen": 0}, "what": "one periodic stack of amorphous B₀.₉Ti₀.₁O₁.₅₅ and 4H-SiC(0001), with two interfaces", "formula": "Ti5B42C120H24O85Si120", "method": "Quenched from the melt with the learned potential PET-MAD, and partly relaxed in r²SCAN with the channel's inner planes held. The barriers use this stack's line-up, HSE06 edges for the channel, and dielectric-dependent PBE0 edges for the vibrating glass. The channel is two mirrored halves, whose backs are capped with hydrogen and face each other across a gap.", "check_against_measurements": {"summary": "Barriers for holes were compared with 18 photoemission values from three groups, mostly of simple oxides on GaN. A change of insulator within one group's values was 0.63 eV off, against 1.03 eV for predicting no change, but among the metal oxides alone it was hardly better than predicting no change. Barriers for electrons failed the same check (1.6 eV off, no better than no change), and oxynitrides, the interface's own dipole and the other properties are unchecked.", "properties": {"barrier for holes": {"bar": "missed, with an error in a change of 0.63 eV, where 0.5 was allowed and predicting no change gives 1.03", "least_change_taken_as_resolved": "0.65 eV"}}, "failed": {"barrier for electrons": "an error in a change of 1.63 eV, against a bar of 0.50 and 1.60 for predicting no change"}}, "known_limit": "Against 12 measured cases on GaN and SiC, ten of this method's conduction edges were within about 0.8 eV, as often high as low. MgO's was about 3 eV too low, and that of an oxide of Al and Ti 1.5 eV too high. So a change in the barrier for electrons between insulators was no better than predicting none.", "caveats": ["By our own rule, a cell is partly crystallised if its cations' strongest Bragg peak is over half a perfect crystal's. Glassy ones have 0.15 to 0.4 of it, and some lie between.", "The hybrid's gaps of these glasses can miss those of real films by about 2 eV either way. Silica's is 9.9 eV against a measured 8.9 (Afanas'ev and Stesmans, 2000), and MgO's barriers on GaN are 2.3 eV for holes and 0.1 for electrons, against a measured 1.2 and 2.8 (Supardan and colleagues, 2019)."], "quench_ps": 13.8, "partly_crystallised": false, "strongest_bragg_peak_of_the_cations": 0.14, "barriers_ev": {"electrons": 1.763, "holes": 3.771}, "r2scan_gap_at_one_k_point_ev": 1.709, "largest_force_left_ev_angstrom": 0.074, "structure_from_learned_potential": {"lattice_angstrom": [[9.228, 5.328, 0.0], [-9.228, 5.328, 0.0], [0.0, 0.0, 47.566]], "sites_fractional": [["Si", 0.9932, 0.4952, 0.5758], ["Si", 0.1637, 0.8298, 0.5755], ["Si", 0.9949, 0.9945, 0.5738], ["Si", 0.1631, 0.3282, 0.5772], ["Si", 0.3262, 0.666, 0.5781], ["Si", 0.336, 0.1634, 0.5762], ["Si", 0.4962, 0.5017, 0.5778], ["Si", 0.6659, 0.8418, 0.5774], ["Si", 0.4942, 0.0011, 0.5757], ["Si", 0.6667, 0.3384, 0.5747], ["Si", 0.8364, 0.674, 0.5771], ["Si", 0.829, 0.163, 0.5758], ["C", 0.1615, 0.6624, 0.5627], ["C", 0.3294, 0.9973, 0.5619], ["C", 0.1672, 0.164, 0.5639], ["C", 0.3292, 0.4994, 0.5643], ["C", 0.4957, 0.8334, 0.5641], ["C", 0.4976, 0.3356, 0.5631], ["C", 0.6653, 0.6706, 0.5652], ["C", 0.831, 0.0004, 0.5616], ["C", 0.6643, 0.1679, 0.5628], ["C", 0.8323, 0.5052, 0.5627], ["C", 0.9999, 0.8319, 0.5614], ["C", 0.9973, 0.3297, 0.5634], ["Si", 0.1658, 0.6657, 0.5233], ["Si", 0.3325, 0.9995, 0.5228], ["Si", 0.1673, 0.1664, 0.5235], ["Si", 0.3325, 0.5, 0.524], ["Si", 0.499, 0.8331, 0.5238], ["Si", 0.4993, 0.3341, 0.5234], ["Si", 0.6664, 0.6675, 0.5242], ["Si", 0.8325, 0.9998, 0.5227], ["Si", 0.6662, 0.1667, 0.5232], ["Si", 0.8335, 0.5017, 0.5232], ["Si", 0.9999, 0.8325, 0.5226], ["Si", 0.9998, 0.3326, 0.5235], ["C", 0.1667, 0.5, 0.5101], ["C", 0.3333, 0.8333, 0.5101], ["C", 0.1667, 1.0, 0.5101], ["C", 0.3333, 0.3333, 0.5101], ["C", 0.5, 0.6667, 0.5101], ["C", 0.5, 0.1667, 0.5101], ["C", 0.6667, 0.5, 0.5101], ["C", 0.8333, 0.8333, 0.5101], ["C", 0.6667, 1.0, 0.5101], ["C", 0.8333, 0.3333, 0.5101], ["C", 0.0, 0.6667, 0.5101], ["C", 0.0, 0.1667, 0.5101], ["Si", 0.1667, 0.5, 0.4703], ["Si", 0.3333, 0.8333, 0.4703], ["Si", 0.1667, 1.0, 0.4703], ["Si", 0.3333, 0.3333, 0.4703], ["Si", 0.5, 0.6667, 0.4703], ["Si", 0.5, 0.1667, 0.4703], ["Si", 0.6667, 0.5, 0.4703], ["Si", 0.8333, 0.8333, 0.4703], ["Si", 0.6667, 1.0, 0.4703], ["Si", 0.8333, 0.3333, 0.4703], ["Si", 0.0, 0.6667, 0.4703], ["Si", 0.0, 0.1667, 0.4703], ["C", 0.1667, 0.6667, 0.457], ["C", 0.3333, 0.0, 0.457], ["C", 0.1667, 0.1667, 0.457], ["C", 0.3333, 0.5, 0.457], ["C", 0.5, 0.8333, 0.457], ["C", 0.5, 0.3333, 0.457], ["C", 0.6667, 0.6667, 0.457], ["C", 0.8333, 0.0, 0.457], ["C", 0.6667, 0.1667, 0.457], ["C", 0.8333, 0.5, 0.457], ["C", 0.0, 0.8333, 0.457], ["C", 0.0, 0.3333, 0.457], ["Si", 0.1667, 0.6667, 0.4173], ["Si", 0.3333, 0.0, 0.4173], ["Si", 0.1667, 0.1667, 0.4173], ["Si", 0.3333, 0.5, 0.4173], ["Si", 0.5, 0.8333, 0.4173], ["Si", 0.5, 0.3333, 0.4173], ["Si", 0.6667, 0.6667, 0.4173], ["Si", 0.8333, 0.0, 0.4173], ["Si", 0.6667, 0.1667, 0.4173], ["Si", 0.8333, 0.5, 0.4173], ["Si", 0.0, 0.8333, 0.4173], ["Si", 0.0, 0.3333, 0.4173], ["C", 1.0, 0.5, 0.4042], ["C", 0.1667, 0.8333, 0.4042], ["C", 0.0, 0.0, 0.4042], ["C", 0.1667, 0.3333, 0.4042], ["C", 0.3333, 0.6667, 0.4042], ["C", 0.3333, 0.1667, 0.4042], ["C", 0.5, 0.5, 0.4042], ["C", 0.6667, 0.8333, 0.4042], ["C", 0.5, 1.0, 0.4042], ["C", 0.6667, 0.3333, 0.4042], ["C", 0.8333, 0.6667, 0.4042], ["C", 0.8333, 0.1667, 0.4042], ["Si", 1.0, 0.5, 0.3644], ["Si", 0.1667, 0.8333, 0.3644], ["Si", 0.0, 0.0, 0.3644], ["Si", 0.1667, 0.3333, 0.3644], ["Si", 0.3333, 0.6667, 0.3644], ["Si", 0.3333, 0.1667, 0.3644], ["Si", 0.5, 0.5, 0.3644], ["Si", 0.6667, 0.8333, 0.3644], ["Si", 0.5, 1.0, 0.3644], ["Si", 0.6667, 0.3333, 0.3644], ["Si", 0.8333, 0.6667, 0.3644], ["Si", 0.8333, 0.1667, 0.3644], ["C", 0.1667, 0.6667, 0.3511], ["C", 0.3333, 0.0, 0.3511], ["C", 0.1667, 0.1667, 0.3511], ["C", 0.3333, 0.5, 0.3511], ["C", 0.5, 0.8333, 0.3511], ["C", 0.5, 0.3333, 0.3511], ["C", 0.6667, 0.6667, 0.3511], ["C", 0.8333, 0.0, 0.3511], ["C", 0.6667, 0.1667, 0.3511], ["C", 0.8333, 0.5, 0.3511], ["C", 0.0, 0.8333, 0.3511], ["C", 0.0, 0.3333, 0.3511], ["H", 0.1667, 0.6667, 0.3286], ["H", 0.3333, 0.0, 0.3286], ["H", 0.1667, 0.1667, 0.3286], ["H", 0.3333, 0.5, 0.3286], ["H", 0.5, 0.8333, 0.3286], ["H", 0.5, 0.3333, 0.3286], ["H", 0.6667, 0.6667, 0.3286], ["H", 0.8333, 0.0, 0.3286], ["H", 0.6667, 0.1667, 0.3286], ["H", 0.8333, 0.5, 0.3286], ["H", 0.0, 0.8333, 0.3286], ["H", 0.0, 0.3333, 0.3286], ["Si", 0.0037, 0.505, 0.0007], ["Si", 0.1697, 0.8421, 0.0005], ["Si", 0.9976, 0.0045, 0.0006], ["Si", 0.1721, 0.3365, 0.0003], ["Si", 0.3248, 0.6678, 0.9989], ["Si", 0.3329, 0.1626, 0.0006], ["Si", 0.4931, 0.4992, 0.0015], ["Si", 0.6667, 0.8295, 0.001], ["Si", 0.5135, 0.0057, 0.9984], ["Si", 0.6684, 0.3366, 0.9996], ["Si", 0.8298, 0.6704, 0.0002], ["Si", 0.8329, 0.1686, 0.0016], ["C", 0.1658, 0.6733, 0.0139], ["C", 0.3416, 0.0017, 0.013], ["C", 0.1677, 0.1677, 0.0135], ["C", 0.3307, 0.5049, 0.014], ["C", 0.4989, 0.8323, 0.0115], ["C", 0.4986, 0.333, 0.0125], ["C", 0.6627, 0.6632, 0.0144], ["C", 0.8305, 0.9998, 0.0141], ["C", 0.6688, 0.1719, 0.014], ["C", 0.8346, 0.504, 0.0123], ["C", 0.9992, 0.8367, 0.0129], ["C", 0.0029, 0.3353, 0.0126], ["Si", 0.1668, 0.6682, 0.0531], ["Si", 0.3356, 0.0002, 0.0528], ["Si", 0.1668, 0.1669, 0.0531], ["Si", 0.3328, 0.5013, 0.0532], ["Si", 0.4992, 0.833, 0.0523], ["Si", 0.4997, 0.3329, 0.0527], ["Si", 0.6658, 0.6659, 0.0535], ["Si", 0.8328, 0.9998, 0.0534], ["Si", 0.6663, 0.1674, 0.0532], ["Si", 0.8335, 0.5008, 0.0526], ["Si", 0.9998, 0.8338, 0.0529], ["Si", 0.0008, 0.3337, 0.0528], ["C", 0.1667, 0.5, 0.0661], ["C", 0.3333, 0.8333, 0.0661], ["C", 0.1667, 1.0, 0.0661], ["C", 0.3333, 0.3333, 0.0661], ["C", 0.5, 0.6667, 0.0661], ["C", 0.5, 0.1667, 0.0661], ["C", 0.6667, 0.5, 0.0661], ["C", 0.8333, 0.8333, 0.0661], ["C", 0.6667, 1.0, 0.0661], ["C", 0.8333, 0.3333, 0.0661], ["C", 0.0, 0.6667, 0.0661], ["C", 0.0, 0.1667, 0.0661], ["Si", 0.1667, 0.5, 0.1059], ["Si", 0.3333, 0.8333, 0.1059], ["Si", 0.1667, 1.0, 0.1059], ["Si", 0.3333, 0.3333, 0.1059], ["Si", 0.5, 0.6667, 0.1059], ["Si", 0.5, 0.1667, 0.1059], ["Si", 0.6667, 0.5, 0.1059], ["Si", 0.8333, 0.8333, 0.1059], ["Si", 0.6667, 1.0, 0.1059], ["Si", 0.8333, 0.3333, 0.1059], ["Si", 0.0, 0.6667, 0.1059], ["Si", 0.0, 0.1667, 0.1059], ["C", 0.1667, 0.6667, 0.1191], ["C", 0.3333, 0.0, 0.1191], ["C", 0.1667, 0.1667, 0.1191], ["C", 0.3333, 0.5, 0.1191], ["C", 0.5, 0.8333, 0.1191], ["C", 0.5, 0.3333, 0.1191], ["C", 0.6667, 0.6667, 0.1191], ["C", 0.8333, 0.0, 0.1191], ["C", 0.6667, 0.1667, 0.1191], ["C", 0.8333, 0.5, 0.1191], ["C", 0.0, 0.8333, 0.1191], ["C", 0.0, 0.3333, 0.1191], ["Si", 0.1667, 0.6667, 0.1588], ["Si", 0.3333, 0.0, 0.1588], ["Si", 0.1667, 0.1667, 0.1588], ["Si", 0.3333, 0.5, 0.1588], ["Si", 0.5, 0.8333, 0.1588], ["Si", 0.5, 0.3333, 0.1588], ["Si", 0.6667, 0.6667, 0.1588], ["Si", 0.8333, 0.0, 0.1588], ["Si", 0.6667, 0.1667, 0.1588], ["Si", 0.8333, 0.5, 0.1588], ["Si", 0.0, 0.8333, 0.1588], ["Si", 0.0, 0.3333, 0.1588], ["C", 1.0, 0.5, 0.1719], ["C", 0.1667, 0.8333, 0.1719], ["C", 0.0, 0.0, 0.1719], ["C", 0.1667, 0.3333, 0.1719], ["C", 0.3333, 0.6667, 0.1719], ["C", 0.3333, 0.1667, 0.1719], ["C", 0.5, 0.5, 0.1719], ["C", 0.6667, 0.8333, 0.1719], ["C", 0.5, 1.0, 0.1719], ["C", 0.6667, 0.3333, 0.1719], ["C", 0.8333, 0.6667, 0.1719], ["C", 0.8333, 0.1667, 0.1719], ["Si", 1.0, 0.5, 0.2117], ["Si", 0.1667, 0.8333, 0.2117], ["Si", 0.0, 0.0, 0.2117], ["Si", 0.1667, 0.3333, 0.2117], ["Si", 0.3333, 0.6667, 0.2117], ["Si", 0.3333, 0.1667, 0.2117], ["Si", 0.5, 0.5, 0.2117], ["Si", 0.6667, 0.8333, 0.2117], ["Si", 0.5, 1.0, 0.2117], ["Si", 0.6667, 0.3333, 0.2117], ["Si", 0.8333, 0.6667, 0.2117], ["Si", 0.8333, 0.1667, 0.2117], ["C", 0.1667, 0.6667, 0.225], ["C", 0.3333, 0.0, 0.225], ["C", 0.1667, 0.1667, 0.225], ["C", 0.3333, 0.5, 0.225], ["C", 0.5, 0.8333, 0.225], ["C", 0.5, 0.3333, 0.225], ["C", 0.6667, 0.6667, 0.225], ["C", 0.8333, 0.0, 0.225], ["C", 0.6667, 0.1667, 0.225], ["C", 0.8333, 0.5, 0.225], ["C", 0.0, 0.8333, 0.225], ["C", 0.0, 0.3333, 0.225], ["H", 0.1667, 0.6667, 0.2475], ["H", 0.3333, 0.0, 0.2475], ["H", 0.1667, 0.1667, 0.2475], ["H", 0.3333, 0.5, 0.2475], ["H", 0.5, 0.8333, 0.2475], ["H", 0.5, 0.3333, 0.2475], ["H", 0.6667, 0.6667, 0.2475], ["H", 0.8333, 0.0, 0.2475], ["H", 0.6667, 0.1667, 0.2475], ["H", 0.8333, 0.5, 0.2475], ["H", 0.0, 0.8333, 0.2475], ["H", 0.0, 0.3333, 0.2475], ["B", 0.9677, 0.1048, 0.6953], ["B", 0.8334, 0.9445, 0.7285], ["B", 0.7289, 0.7365, 0.9526], ["O", 0.0507, 0.0589, 0.8047], ["O", 0.0409, 0.5853, 0.6518], ["O", 0.919, 0.6098, 0.7275], ["O", 0.9211, 0.1659, 0.6755], ["O", 0.3574, 0.6351, 0.8774], ["O", 0.25, 0.9344, 0.78], ["O", 0.5589, 0.0183, 0.9643], ["O", 0.3402, 0.5018, 0.8389], ["O", 0.4915, 0.5054, 0.612], ["O", 0.2969, 0.2293, 0.7954], ["B", 0.7718, 0.1101, 0.674], ["B", 0.2804, 0.7873, 0.6889], ["B", 0.0543, 0.5121, 0.7915], ["B", 0.0667, 0.9793, 0.8251], ["O", 0.724, 0.0688, 0.9241], ["O", 0.9661, 0.4666, 0.6091], ["O", 0.9579, 0.9188, 0.8448], ["B", 0.0245, 0.0333, 0.9385], ["O", 0.6975, 0.0183, 0.6523], ["B", 0.9898, 0.6845, 0.806], ["O", 0.9862, 0.4718, 0.879], ["B", 0.1515, 0.6116, 0.9516], ["O", 0.4662, 0.4868, 0.9672], ["O", 0.7788, 0.457, 0.7622], ["O", 0.4844, 0.661, 0.7026], ["B", 0.3944, 0.3729, 0.7906], ["O", 0.8999, 0.6901, 0.8843], ["O", 0.5153, 0.8248, 0.8261], ["O", 0.8187, 0.3477, 0.7213], ["O", 0.9881, 0.0143, 0.9668], ["O", 0.9693, 0.9643, 0.6071], ["B", 0.4237, 0.0201, 0.7143], ["B", 0.6422, 0.6681, 0.8998], ["B", 0.4622, 0.124, 0.6224], ["O", 0.1548, 0.3079, 0.6111], ["O", 0.575, 0.9728, 0.7853], ["O", 0.1366, 0.0112, 0.9309], ["O", 0.1065, 0.2708, 0.7807], ["B", 0.6215, 0.5731, 0.8063], ["O", 0.1302, 0.6468, 0.9256], ["O", 0.6769, 0.8136, 0.9669], ["O", 0.1241, 0.8369, 0.7378], ["O", 0.8095, 0.1404, 0.6102], ["B", 0.4816, 0.4164, 0.9157], ["O", 0.7117, 0.8665, 0.7123], ["O", 0.4905, 0.6251, 0.6538], ["O", 0.8036, 0.4599, 0.9245], ["O", 0.1758, 0.8735, 0.9662], ["B", 0.9364, 0.8443, 0.623], ["B", 0.0691, 0.712, 0.7216], ["O", 0.163, 0.8223, 0.6097], ["O", 0.0429, 0.0379, 0.6881], ["O", 0.9216, 0.0889, 0.7228], ["O", 0.3286, 0.697, 0.6724], ["O", 0.1802, 0.9535, 0.8273], ["O", 0.1636, 0.5143, 0.7766], ["O", 0.4634, 0.1429, 0.7232], ["O", 0.8199, 0.16, 0.9676], ["O", 0.3993, 0.9601, 0.819], ["B", 0.2739, 0.5041, 0.8637], ["O", 0.3659, 0.1596, 0.6105], ["O", 0.6735, 0.7566, 0.8767], ["O", 0.6372, 0.6283, 0.8331], ["O", 0.5446, 0.3453, 0.9271], ["O", 0.6728, 0.3546, 0.6083], ["O", 0.86, 0.7056, 0.6118], ["B", 0.2119, 0.0051, 0.9539], ["B", 0.9359, 0.4777, 0.6367], ["Ti", 0.8299, 0.7362, 0.8538], ["O", 0.7084, 0.7214, 0.9248], ["O", 0.2872, 0.6591, 0.9646], ["B", 0.0198, 0.3643, 0.8828], ["O", 0.9505, 0.0664, 0.9199], ["Ti", 0.9609, 0.5816, 0.9041], ["O", 0.6731, 0.8787, 0.6114], ["O", 0.9946, 0.7607, 0.7811], ["O", 0.669, 0.2263, 0.7863], ["O", 0.3119, 0.1347, 0.9663], ["O", 0.0269, 0.5208, 0.9669], ["O", 0.6992, 0.1301, 0.6954], ["O", 0.3899, 0.8887, 0.708], ["O", 0.5477, 0.5231, 0.8959], ["O", 0.9157, 0.3945, 0.7928], ["O", 0.3457, 0.384, 0.925], ["B", 0.2057, 0.2703, 0.6345], ["O", 0.9166, 0.2408, 0.896], ["B", 0.6961, 0.0785, 0.9517], ["B", 0.8383, 0.4637, 0.7354], ["O", 0.1493, 0.3848, 0.8733], ["B", 0.0566, 0.0162, 0.6599], ["B", 0.1523, 0.1839, 0.7926], ["O", 0.8057, 0.3794, 0.6494], ["B", 0.7272, 0.0119, 0.6246], ["O", 0.8688, 0.8789, 0.7491], ["B", 0.2788, 0.9541, 0.8084], ["B", 0.6181, 0.7189, 0.7137], ["B", 0.6774, 0.3841, 0.9385], ["B", 0.7858, 0.3571, 0.7809], ["O", 0.2517, 0.8594, 0.666], ["O", 0.55, 0.1985, 0.6451], ["O", 0.6894, 0.1109, 0.7448], ["O", 0.6608, 0.6349, 0.7283], ["B", 0.6783, 0.3101, 0.635], ["O", 0.7014, 0.6649, 0.7857], ["O", 0.529, 0.4291, 0.8017], ["Ti", 0.2119, 0.7322, 0.6379], ["O", 0.0868, 0.6354, 0.806], ["Ti", 0.8013, 0.689, 0.7542], ["Ti", 0.4983, 0.6833, 0.8494], ["B", 0.207, 0.4138, 0.777], ["B", 0.431, 0.5045, 0.6376], ["B", 0.1264, 0.8477, 0.7661], ["O", 0.3112, 0.6714, 0.6119], ["O", 0.4864, 0.0196, 0.6101], ["B", 0.3353, 0.4037, 0.9528], ["O", 0.8073, 0.6814, 0.966], ["O", 0.9744, 0.8743, 0.6507], ["B", 0.4339, 0.6616, 0.6762], ["O", 0.8945, 0.6564, 0.8263], ["O", 0.1466, 0.6856, 0.7039], ["O", 0.1418, 0.132, 0.6438], ["O", 0.6758, 0.3379, 0.9656], ["O", 0.2024, 0.3456, 0.966], ["B", 0.7311, 0.1961, 0.721], ["B", 0.6411, 0.1033, 0.7716], ["B", 0.8657, 0.1261, 0.9137], ["O", 0.3521, 0.4604, 0.7773], ["O", 0.32, 0.3784, 0.6486], ["B", 0.497, 0.9207, 0.8096]]}, "structure_after_r2scan": {"lattice_angstrom": [[9.228, 5.328, 0.0], [-9.228, 5.328, 0.0], [0.0, 0.0, 47.566]], "sites_fractional": [["Si", 0.9952, 0.4945, 0.5756], ["Si", 0.1668, 0.8299, 0.5754], ["Si", 0.9965, 0.9941, 0.5739], ["Si", 0.1656, 0.3279, 0.5772], ["Si", 0.3291, 0.6652, 0.5776], ["Si", 0.3389, 0.1634, 0.576], ["Si", 0.4989, 0.5004, 0.577], ["Si", 0.6675, 0.84, 0.5768], ["Si", 0.4969, 0.0007, 0.5754], ["Si", 0.669, 0.3379, 0.5745], ["Si", 0.8384, 0.6729, 0.5768], ["Si", 0.8305, 0.1619, 0.5758], ["C", 0.1635, 0.6619, 0.5629], ["C", 0.3317, 0.997, 0.5618], ["C", 0.1688, 0.1634, 0.564], ["C", 0.3313, 0.4986, 0.5642], ["C", 0.4977, 0.8329, 0.5639], ["C", 0.5, 0.3351, 0.5628], ["C", 0.6673, 0.6697, 0.5649], ["C", 0.833, 0.9999, 0.5615], ["C", 0.6663, 0.1676, 0.5628], ["C", 0.8344, 0.5044, 0.5625], ["C", 0.0025, 0.8321, 0.5615], ["C", 0.9993, 0.3291, 0.5636], ["Si", 0.166, 0.6656, 0.5234], ["Si", 0.3327, 0.9993, 0.5228], ["Si", 0.1675, 0.1661, 0.5236], ["Si", 0.3327, 0.4998, 0.524], ["Si", 0.4993, 0.833, 0.5237], ["Si", 0.4997, 0.3337, 0.5232], ["Si", 0.667, 0.6675, 0.5241], ["Si", 0.8329, 0.9999, 0.5227], ["Si", 0.6666, 0.1666, 0.5232], ["Si", 0.8339, 0.5017, 0.5231], ["Si", 0.0005, 0.8325, 0.5227], ["Si", 0.0001, 0.3323, 0.5236], ["C", 0.1667, 0.5, 0.5101], ["C", 0.3333, 0.8333, 0.5101], ["C", 0.1667, 1.0, 0.5101], ["C", 0.3333, 0.3333, 0.5101], ["C", 0.5, 0.6667, 0.5101], ["C", 0.5, 0.1667, 0.5101], ["C", 0.6667, 0.5, 0.5101], ["C", 0.8333, 0.8333, 0.5101], ["C", 0.6667, 1.0, 0.5101], ["C", 0.8333, 0.3333, 0.5101], ["C", 0.0, 0.6667, 0.5101], ["C", 0.0, 0.1667, 0.5101], ["Si", 0.1667, 0.5, 0.4703], ["Si", 0.3333, 0.8333, 0.4703], ["Si", 0.1667, 1.0, 0.4703], ["Si", 0.3333, 0.3333, 0.4703], ["Si", 0.5, 0.6667, 0.4703], ["Si", 0.5, 0.1667, 0.4703], ["Si", 0.6667, 0.5, 0.4703], ["Si", 0.8333, 0.8333, 0.4703], ["Si", 0.6667, 1.0, 0.4703], ["Si", 0.8333, 0.3333, 0.4703], ["Si", 0.0, 0.6667, 0.4703], ["Si", 0.0, 0.1667, 0.4703], ["C", 0.1667, 0.6667, 0.457], ["C", 0.3333, 0.0, 0.457], ["C", 0.1667, 0.1667, 0.457], ["C", 0.3333, 0.5, 0.457], ["C", 0.5, 0.8333, 0.457], ["C", 0.5, 0.3333, 0.457], ["C", 0.6667, 0.6667, 0.457], ["C", 0.8333, 0.0, 0.457], ["C", 0.6667, 0.1667, 0.457], ["C", 0.8333, 0.5, 0.457], ["C", 0.0, 0.8333, 0.457], ["C", 0.0, 0.3333, 0.457], ["Si", 0.1667, 0.6667, 0.4173], ["Si", 0.3333, 0.0, 0.4173], ["Si", 0.1667, 0.1667, 0.4173], ["Si", 0.3333, 0.5, 0.4173], ["Si", 0.5, 0.8333, 0.4173], ["Si", 0.5, 0.3333, 0.4173], ["Si", 0.6667, 0.6667, 0.4173], ["Si", 0.8333, 0.0, 0.4173], ["Si", 0.6667, 0.1667, 0.4173], ["Si", 0.8333, 0.5, 0.4173], ["Si", 0.0, 0.8333, 0.4173], ["Si", 0.0, 0.3333, 0.4173], ["C", 1.0, 0.5, 0.4042], ["C", 0.1667, 0.8333, 0.4042], ["C", 0.0, 0.0, 0.4042], ["C", 0.1667, 0.3333, 0.4042], ["C", 0.3333, 0.6667, 0.4042], ["C", 0.3333, 0.1667, 0.4042], ["C", 0.5, 0.5, 0.4042], ["C", 0.6667, 0.8333, 0.4042], ["C", 0.5, 1.0, 0.4042], ["C", 0.6667, 0.3333, 0.4042], ["C", 0.8333, 0.6667, 0.4042], ["C", 0.8333, 0.1667, 0.4042], ["Si", 1.0, 0.5, 0.3644], ["Si", 0.1667, 0.8333, 0.3644], ["Si", 0.0, 0.0, 0.3644], ["Si", 0.1667, 0.3333, 0.3644], ["Si", 0.3333, 0.6667, 0.3644], ["Si", 0.3333, 0.1667, 0.3644], ["Si", 0.5, 0.5, 0.3644], ["Si", 0.6667, 0.8333, 0.3644], ["Si", 0.5, 1.0, 0.3644], ["Si", 0.6667, 0.3333, 0.3644], ["Si", 0.8333, 0.6667, 0.3644], ["Si", 0.8333, 0.1667, 0.3644], ["C", 0.1667, 0.6667, 0.3511], ["C", 0.3333, 0.0, 0.3511], ["C", 0.1667, 0.1667, 0.3511], ["C", 0.3333, 0.5, 0.3511], ["C", 0.5, 0.8333, 0.3511], ["C", 0.5, 0.3333, 0.3511], ["C", 0.6667, 0.6667, 0.3511], ["C", 0.8333, 0.0, 0.3511], ["C", 0.6667, 0.1667, 0.3511], ["C", 0.8333, 0.5, 0.3511], ["C", 0.0, 0.8333, 0.3511], ["C", 0.0, 0.3333, 0.3511], ["H", 0.1667, 0.6667, 0.3286], ["H", 0.3333, 0.0, 0.3286], ["H", 0.1667, 0.1667, 0.3286], ["H", 0.3333, 0.5, 0.3286], ["H", 0.5, 0.8333, 0.3286], ["H", 0.5, 0.3333, 0.3286], ["H", 0.6667, 0.6667, 0.3286], ["H", 0.8333, 0.0, 0.3286], ["H", 0.6667, 0.1667, 0.3286], ["H", 0.8333, 0.5, 0.3286], ["H", 0.0, 0.8333, 0.3286], ["H", 0.0, 0.3333, 0.3286], ["Si", 0.0034, 0.5035, 0.0006], ["Si", 0.1694, 0.8397, 0.0005], ["Si", 0.9976, 0.0029, 0.0005], ["Si", 0.1718, 0.3348, 0.0001], ["Si", 0.3253, 0.6659, 0.9991], ["Si", 0.3323, 0.1606, 0.0004], ["Si", 0.4934, 0.4977, 0.0012], ["Si", 0.6668, 0.8284, 0.001], ["Si", 0.5126, 0.0035, 0.9984], ["Si", 0.6681, 0.3344, 0.9998], ["Si", 0.8299, 0.6686, 0.0002], ["Si", 0.8326, 0.167, 0.0012], ["C", 0.1658, 0.6716, 0.0138], ["C", 0.3412, 0.0001, 0.013], ["C", 0.1675, 0.1664, 0.0133], ["C", 0.331, 0.5032, 0.0139], ["C", 0.4989, 0.8308, 0.0115], ["C", 0.4985, 0.3315, 0.0123], ["C", 0.6627, 0.6619, 0.0142], ["C", 0.8309, 0.999, 0.0139], ["C", 0.6685, 0.1701, 0.0139], ["C", 0.8343, 0.5025, 0.0122], ["C", 0.9991, 0.8353, 0.0128], ["C", 0.0025, 0.3338, 0.0123], ["Si", 0.1668, 0.668, 0.0531], ["Si", 0.3357, 0.9999, 0.0528], ["Si", 0.1667, 0.1666, 0.053], ["Si", 0.3328, 0.501, 0.0531], ["Si", 0.4992, 0.8326, 0.0523], ["Si", 0.4995, 0.3325, 0.0527], ["Si", 0.6656, 0.6655, 0.0534], ["Si", 0.8328, 0.9996, 0.0532], ["Si", 0.6663, 0.167, 0.0531], ["Si", 0.8335, 0.5006, 0.0526], ["Si", 0.9996, 0.8334, 0.0528], ["Si", 0.0007, 0.3333, 0.0527], ["C", 0.1667, 0.5, 0.0661], ["C", 0.3333, 0.8333, 0.0661], ["C", 0.1667, 1.0, 0.0661], ["C", 0.3333, 0.3333, 0.0661], ["C", 0.5, 0.6667, 0.0661], ["C", 0.5, 0.1667, 0.0661], ["C", 0.6667, 0.5, 0.0661], ["C", 0.8333, 0.8333, 0.0661], ["C", 0.6667, 1.0, 0.0661], ["C", 0.8333, 0.3333, 0.0661], ["C", 0.0, 0.6667, 0.0661], ["C", 0.0, 0.1667, 0.0661], ["Si", 0.1667, 0.5, 0.1059], ["Si", 0.3333, 0.8333, 0.1059], ["Si", 0.1667, 1.0, 0.1059], ["Si", 0.3333, 0.3333, 0.1059], ["Si", 0.5, 0.6667, 0.1059], ["Si", 0.5, 0.1667, 0.1059], ["Si", 0.6667, 0.5, 0.1059], ["Si", 0.8333, 0.8333, 0.1059], ["Si", 0.6667, 1.0, 0.1059], ["Si", 0.8333, 0.3333, 0.1059], ["Si", 0.0, 0.6667, 0.1059], ["Si", 0.0, 0.1667, 0.1059], ["C", 0.1667, 0.6667, 0.1191], ["C", 0.3333, 0.0, 0.1191], ["C", 0.1667, 0.1667, 0.1191], ["C", 0.3333, 0.5, 0.1191], ["C", 0.5, 0.8333, 0.1191], ["C", 0.5, 0.3333, 0.1191], ["C", 0.6667, 0.6667, 0.1191], ["C", 0.8333, 0.0, 0.1191], ["C", 0.6667, 0.1667, 0.1191], ["C", 0.8333, 0.5, 0.1191], ["C", 0.0, 0.8333, 0.1191], ["C", 0.0, 0.3333, 0.1191], ["Si", 0.1667, 0.6667, 0.1588], ["Si", 0.3333, 0.0, 0.1588], ["Si", 0.1667, 0.1667, 0.1588], ["Si", 0.3333, 0.5, 0.1588], ["Si", 0.5, 0.8333, 0.1588], ["Si", 0.5, 0.3333, 0.1588], ["Si", 0.6667, 0.6667, 0.1588], ["Si", 0.8333, 0.0, 0.1588], ["Si", 0.6667, 0.1667, 0.1588], ["Si", 0.8333, 0.5, 0.1588], ["Si", 0.0, 0.8333, 0.1588], ["Si", 0.0, 0.3333, 0.1588], ["C", 1.0, 0.5, 0.1719], ["C", 0.1667, 0.8333, 0.1719], ["C", 0.0, 0.0, 0.1719], ["C", 0.1667, 0.3333, 0.1719], ["C", 0.3333, 0.6667, 0.1719], ["C", 0.3333, 0.1667, 0.1719], ["C", 0.5, 0.5, 0.1719], ["C", 0.6667, 0.8333, 0.1719], ["C", 0.5, 1.0, 0.1719], ["C", 0.6667, 0.3333, 0.1719], ["C", 0.8333, 0.6667, 0.1719], ["C", 0.8333, 0.1667, 0.1719], ["Si", 1.0, 0.5, 0.2117], ["Si", 0.1667, 0.8333, 0.2117], ["Si", 0.0, 0.0, 0.2117], ["Si", 0.1667, 0.3333, 0.2117], ["Si", 0.3333, 0.6667, 0.2117], ["Si", 0.3333, 0.1667, 0.2117], ["Si", 0.5, 0.5, 0.2117], ["Si", 0.6667, 0.8333, 0.2117], ["Si", 0.5, 1.0, 0.2117], ["Si", 0.6667, 0.3333, 0.2117], ["Si", 0.8333, 0.6667, 0.2117], ["Si", 0.8333, 0.1667, 0.2117], ["C", 0.1667, 0.6667, 0.225], ["C", 0.3333, 0.0, 0.225], ["C", 0.1667, 0.1667, 0.225], ["C", 0.3333, 0.5, 0.225], ["C", 0.5, 0.8333, 0.225], ["C", 0.5, 0.3333, 0.225], ["C", 0.6667, 0.6667, 0.225], ["C", 0.8333, 0.0, 0.225], ["C", 0.6667, 0.1667, 0.225], ["C", 0.8333, 0.5, 0.225], ["C", 0.0, 0.8333, 0.225], ["C", 0.0, 0.3333, 0.225], ["H", 0.1667, 0.6667, 0.2475], ["H", 0.3333, 0.0, 0.2475], ["H", 0.1667, 0.1667, 0.2475], ["H", 0.3333, 0.5, 0.2475], ["H", 0.5, 0.8333, 0.2475], ["H", 0.5, 0.3333, 0.2475], ["H", 0.6667, 0.6667, 0.2475], ["H", 0.8333, 0.0, 0.2475], ["H", 0.6667, 0.1667, 0.2475], ["H", 0.8333, 0.5, 0.2475], ["H", 0.0, 0.8333, 0.2475], ["H", 0.0, 0.3333, 0.2475], ["B", 0.9899, 0.0768, 0.6967], ["B", 0.8574, 0.9087, 0.7296], ["B", 0.7323, 0.7369, 0.9528], ["O", 0.0652, 0.0252, 0.8042], ["O", 0.0507, 0.5875, 0.6512], ["O", 0.9345, 0.5754, 0.729], ["O", 0.9304, 0.1272, 0.6774], ["O", 0.3511, 0.6031, 0.8758], ["O", 0.2588, 0.8937, 0.783], ["O", 0.5576, 0.0134, 0.9642], ["O", 0.3498, 0.4605, 0.8406], ["O", 0.4971, 0.5001, 0.6111], ["O", 0.3149, 0.191, 0.7974], ["B", 0.7839, 0.0808, 0.6759], ["B", 0.2986, 0.7665, 0.6894], ["B", 0.0848, 0.491, 0.7949], ["B", 0.0751, 0.9466, 0.8257], ["O", 0.7211, 0.0556, 0.9243], ["O", 0.9701, 0.467, 0.609], ["O", 0.9622, 0.8902, 0.8444], ["B", 0.0243, 0.027, 0.9384], ["O", 0.7089, 0.0096, 0.6526], ["B", 0.0021, 0.6474, 0.8096], ["O", 0.9926, 0.4578, 0.8782], ["B", 0.1538, 0.6072, 0.9518], ["O", 0.4669, 0.4851, 0.9667], ["O", 0.7864, 0.4159, 0.762], ["O", 0.5053, 0.6383, 0.703], ["B", 0.4179, 0.3339, 0.7941], ["O", 0.9033, 0.6725, 0.8862], ["O", 0.5203, 0.7856, 0.8263], ["O", 0.847, 0.3153, 0.7228], ["O", 0.9882, 0.0113, 0.9666], ["O", 0.9689, 0.9612, 0.6073], ["B", 0.4395, 0.988, 0.7193], ["B", 0.652, 0.6644, 0.9005], ["B", 0.4675, 0.1234, 0.6222], ["O", 0.1604, 0.309, 0.6113], ["O", 0.5843, 0.9447, 0.7875], ["O", 0.1356, 0.0042, 0.9309], ["O", 0.1346, 0.251, 0.7846], ["B", 0.6367, 0.5311, 0.8087], ["O", 0.134, 0.6367, 0.9251], ["O", 0.6776, 0.812, 0.9667], ["O", 0.1396, 0.7994, 0.7406], ["O", 0.8109, 0.1364, 0.6102], ["B", 0.4839, 0.4087, 0.9166], ["O", 0.7389, 0.8344, 0.7124], ["O", 0.5126, 0.6174, 0.654], ["O", 0.8036, 0.435, 0.9238], ["O", 0.177, 0.8682, 0.966], ["B", 0.9448, 0.8423, 0.6226], ["B", 0.0846, 0.6816, 0.7227], ["O", 0.1704, 0.8237, 0.6098], ["O", 0.0814, 0.0317, 0.688], ["O", 0.9474, 0.0529, 0.7246], ["O", 0.3455, 0.6771, 0.6737], ["O", 0.1864, 0.9188, 0.8295], ["O", 0.2056, 0.4995, 0.7836], ["O", 0.4831, 0.1084, 0.7299], ["O", 0.8186, 0.1574, 0.9671], ["O", 0.4086, 0.9266, 0.8219], ["B", 0.2721, 0.4689, 0.863], ["O", 0.3727, 0.1605, 0.6102], ["O", 0.6816, 0.7416, 0.8758], ["O", 0.6446, 0.5924, 0.8346], ["O", 0.5463, 0.3341, 0.9264], ["O", 0.6771, 0.3542, 0.6082], ["O", 0.8659, 0.704, 0.6114], ["B", 0.2119, 0.9999, 0.9539], ["B", 0.9421, 0.4805, 0.6365], ["Ti", 0.8356, 0.7096, 0.8544], ["O", 0.7179, 0.7283, 0.9246], ["O", 0.2887, 0.6558, 0.9647], ["B", 0.0165, 0.343, 0.8817], ["O", 0.9507, 0.0585, 0.9193], ["Ti", 0.9629, 0.5602, 0.9044], ["O", 0.6746, 0.8746, 0.6109], ["O", 0.0062, 0.7129, 0.7833], ["O", 0.7019, 0.1997, 0.7899], ["O", 0.3109, 0.1305, 0.9661], ["O", 0.0274, 0.5195, 0.9667], ["O", 0.714, 0.0953, 0.6986], ["O", 0.4033, 0.8598, 0.7104], ["O", 0.5532, 0.5202, 0.8978], ["O", 0.9479, 0.3785, 0.79], ["O", 0.3465, 0.3738, 0.9253], ["B", 0.2138, 0.2699, 0.6341], ["O", 0.908, 0.2241, 0.8948], ["B", 0.6943, 0.0714, 0.9518], ["B", 0.857, 0.4288, 0.7362], ["O", 0.1407, 0.3539, 0.8711], ["B", 0.0802, 0.0134, 0.659], ["B", 0.1724, 0.1542, 0.7945], ["O", 0.8111, 0.3847, 0.6493], ["B", 0.7328, 0.0065, 0.6244], ["O", 0.8879, 0.8378, 0.7501], ["B", 0.2869, 0.9181, 0.8113], ["B", 0.6371, 0.6891, 0.7143], ["B", 0.6775, 0.3704, 0.9383], ["B", 0.81, 0.3303, 0.7816], ["O", 0.279, 0.849, 0.6672], ["O", 0.5565, 0.1982, 0.6448], ["O", 0.7154, 0.0834, 0.748], ["O", 0.6735, 0.6007, 0.7295], ["B", 0.6835, 0.3116, 0.6349], ["O", 0.7134, 0.6183, 0.7873], ["O", 0.5515, 0.3843, 0.8052], ["Ti", 0.222, 0.7322, 0.637], ["O", 0.1019, 0.6024, 0.8118], ["Ti", 0.8114, 0.646, 0.7553], ["Ti", 0.5017, 0.6483, 0.8506], ["B", 0.241, 0.3932, 0.7824], ["B", 0.4441, 0.4997, 0.6372], ["B", 0.1371, 0.8053, 0.7688], ["O", 0.318, 0.6695, 0.6117], ["O", 0.4901, 0.0181, 0.61], ["B", 0.3353, 0.3992, 0.9528], ["O", 0.8077, 0.6784, 0.9658], ["O", 0.9953, 0.8725, 0.6497], ["B", 0.4528, 0.6458, 0.677], ["O", 0.9029, 0.6235, 0.8289], ["O", 0.1583, 0.6634, 0.7031], ["O", 0.1522, 0.1302, 0.6425], ["O", 0.6754, 0.3326, 0.9658], ["O", 0.2025, 0.3432, 0.9657], ["B", 0.7547, 0.1635, 0.7237], ["B", 0.6632, 0.076, 0.7746], ["B", 0.8615, 0.1129, 0.9135], ["O", 0.3837, 0.4304, 0.7818], ["O", 0.3293, 0.3764, 0.6482], ["B", 0.505, 0.8881, 0.8114]]}, "definitions": "The barrier for holes is the channel's valence edge less the insulator's, and that for electrons is the insulator's conduction edge less the channel's. By our own rule, the glass's valence edge passes over one filled level for every 20 anions, which in oxides usually puts it 0.2 to 0.7 eV under the highest, and with nitrogen can put it further. Its conduction edge passes over up to as many empty levels that are spread over fewer than ten atoms.", "run_times": ["r²SCAN and HSE06 on the channel's crystal (8 atoms): 8 s on 16 vCPUs (Intel Xeon).", "melt, quench and vibrations of the glass with PET-MAD, 6 runs (130 atoms): 2,050 to 2,421 s each on 4 vCPUs (Intel Xeon).", "r²SCAN relaxation of the glass in the DFT code, 6 runs (130 atoms): 234 to 874 s each on 16 vCPUs (AMD EPYC).", "levels of the glass in the DFT code, once with HSE06 and twice with dielectric-dependent PBE0, 6 runs (130 atoms): 256 to 439 s each on 16 vCPUs (AMD EPYC).", "melt and quench of the insulator on the channel with PET-MAD, 10 runs (300 atoms): 1,694 to 3,412 s each on 16 vCPUs (AMD EPYC).", "r²SCAN relaxation of the stack in the DFT code, 10 runs (396 atoms): 283 to 618 s each on 16 vCPUs (Intel Xeon)."]}